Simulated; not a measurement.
{"formula": "Ba5I2O12", "space_group": "Pnma", "property": "relaxed structure and formation energy", "method": {"name": "r²SCAN", "program": "dft", "known_error": "On oxides and halides in our tests, it missed measured formation enthalpies by 0.07 eV per atom and volumes by 1% on average. Its competing phases and elements may have used any of our builds. Put on one zero, their energies agreed within 0.13 meV per atom in nine of ten, but about one magnetic run in fifty ended in another state."}, "notes": ["A learned potential took the relaxation's first steps, and DFT finished it. No distortion of lower symmetry was looked for, except any that an order of spins or orbitals brings, so the crystal may be unstable against one.", "The values with spin–orbit coupling rest on a further run, with no atom moved. All the others leave it out.", "The hull is built from a list of measured and predicted phases of these elements, in the same method. Most of those were relaxed by a learned potential and then loosely by DFT, which in a few left the potential's cell as it was.", "A label such as Ba1 counts that element's sites, in the structure's order.", "The formation energy is relative to bcc Ba, solid I₂ and O₂ molecules.", "Our list of phases has no other structure of this formula, so none was compared.", "The gap in r²SCAN is typically 20 to 30% too narrow, by our tests."], "structure": {"cell": {"a": 19.851, "b": 5.904, "c": 10.619}, "sites": [["Ba", "4c", 0.0478, 0.25, 0.0885], ["Ba", "4c", 0.1403, 0.25, 0.3842], ["Ba", "4c", 0.1996, 0.25, 0.7413], ["Ba", "4c", 0.3421, 0.25, 0.4775], ["Ba", "4c", 0.4273, 0.25, 0.0929], ["I", "4c", 0.0135, 0.25, 0.7497], ["I", "4c", 0.2391, 0.25, 0.1028], ["O", "4c", 0.0762, 0.25, 0.6143], ["O", "4c", 0.1728, 0.25, 0.9773], ["O", "4c", 0.3039, 0.25, 0.2339], ["O", "4c", 0.4556, 0.25, 0.6072], ["O", "8d", 0.0364, 0.5216, 0.3323], ["O", "8d", 0.064, 0.019, 0.8302], ["O", "8d", 0.1892, 0.0233, 0.1855], ["O", "8d", 0.212, 0.5228, 0.5191]], "relaxed_in": "r²SCAN", "before_relaxation": {"source": "a calculated one from the Materials Project", "space_group": "Pnma", "cell": {"a": 20.117, "b": 5.981, "c": 10.78}, "sites": [["Ba", "4c", 0.0479, 0.25, 0.0876], ["Ba", "4c", 0.1418, 0.25, 0.3824], ["Ba", "4c", 0.1979, 0.25, 0.7381], ["Ba", "4c", 0.3419, 0.25, 0.4784], ["Ba", "4c", 0.4294, 0.25, 0.0936], ["I", "4c", 0.0113, 0.25, 0.7494], ["I", "4c", 0.2402, 0.25, 0.103], ["O", "4c", 0.0723, 0.25, 0.6111], ["O", "4c", 0.1748, 0.25, 0.9754], ["O", "4c", 0.3036, 0.25, 0.2366], ["O", "4c", 0.4553, 0.25, 0.6043], ["O", "8d", 0.0396, 0.5215, 0.3303], ["O", "8d", 0.0625, 0.018, 0.8274], ["O", "8d", 0.1897, 0.0228, 0.184], ["O", "8d", 0.2097, 0.5229, 0.5216]]}}, "values": {"formation_energy_eV_per_atom": -2.07, "energy_above_hull_meV_per_atom": 0, "cohesive_energy_eV_per_atom": 4.53, "band_gap_eV": 3.5, "gap_is_direct": true, "least_direct_gap_eV": 3.5, "density_g_per_cm3": 6.04, "volume_Å3_per_atom": 16.38, "magnetic_order": "none", "formation_energy_with_spin_orbit_eV_per_atom": -2.061, "band_gap_with_spin_orbit_eV": 3.51, "least_direct_gap_with_spin_orbit_eV": 3.51, "dimensions_of_bonding": 3, "is_polar": false, "nearest_neighbours_Å": {"I–O": 1.87, "Ba–O": 2.56}, "neighbours": {"Ba1": "12 O at 2.75 to 3.28 Å [BaO₁₂ anticuboctahedron]", "Ba2": "7 O at 2.58 to 2.75 Å [1 more O at 3.62 Å]", "Ba3 and Ba4": "10 O at 2.56 to 3.16 Å [more O from 3.68 Å]", "Ba5": "11 O at 2.81 to 3.17 Å [1 more O at 3.69 Å]", "I1 and I2": "6 O at 1.87 to 1.91 Å [IO₆ octahedron]", "O1, O2, O3, O4, O5 and O8": "1 I at 1.87 to 1.91 Å and 4 Ba at 2.56 to 3.17 Å", "O6": "1 I at 1.90 Å and 5 Ba at 2.86 to 3.16 Å", "O7": "1 I at 1.88 Å and 4 Ba (3 at 2.68 to 2.81 and 1 at 3.28 Å)"}, "shortest_distances_of_other_pairs_Å": {"Ba–I": 3.52, "Ba–Ba": 3.64}, "lowest_mixture_of_other_formulas": [{"formula": "BaO2", "space_group": "I4/mmm", "share_of_atoms": 0.587, "formation_energy_eV_per_atom": -2.087, "structure_is_from": "the Materials Project"}, {"formula": "Ba(IO3)2", "space_group": "C2/c", "share_of_atoms": 0.338, "formation_energy_eV_per_atom": -1.139, "structure_is_from": "the Materials Project"}, {"formula": "Ba2OI2", "space_group": "Ibam", "share_of_atoms": 0.075, "formation_energy_eV_per_atom": -2.487, "structure_is_from": "the Materials Project"}], "energy_above_that_mixture_meV_per_atom": -273}, "measured": ["Measured on Ba5(IO6)2 (phase not stated): formation enthalpy -944.7 kcal/mol (298 K).", "Measured on Ba5(IO6)2 (phase not stated): formation enthalpy -944.7 kcal/mol, or -2.156 eV/atom (298 K)."], "notes_on_the_results": {"notes": ["Through its 7 to 12 O, each Ba shares faces with 4 to 8 Ba and 0 to 4 I, edges with 0 to 3 Ba and 0 to 1 I, and corners with 4 to 10 Ba and 0 to 5 I. Through its 6 O, I1 shares faces with 6 Ba, an edge with 1 Ba, and corners with 6 Ba. Through its 6 O, I2 shares faces with 6 Ba, an edge with 1 Ba, and corners with 4 Ba.", "The relaxed crystal is itself among the listed phases, one from the Materials Project, and the Materials Project or the COD lists a sample in its space group.", "No moments survive from a start with parallel spins.", "The band gap is direct, at Γ. The valence bands are as high at a point near k = (0, 0, 0.33), to within 0.01 eV. Here k is in the reciprocal axes of the conventional cell."]}, "run_times": {"relaxation_and_ground_state": ["The learned potential PET-MAD, first guess at the structure, which DFT may not use (76 atoms): 13 s on 4 vCPUs (AMD EPYC).", "r²SCAN single point, 2 runs (76 atoms): 22 s (36 k-points) and 38 s (8 k-points, spin-polarised) on 16 vCPUs.", "r²SCAN single point (76 atoms, 6 k-points): 35 s on 4 vCPUs (Intel Xeon).", "r²SCAN relaxation (76 atoms, 8 k-points, 6 steps): 39 s on 16 vCPUs (Intel Xeon).", "r²SCAN single point with band energies, 2 runs (76 atoms, 8 k-points): 23 s (bands at 15 k-points) and 4.0 min (bands at 40 k-points) on 16 vCPUs.", "r²SCAN+SOC single point with band energies, 2 runs (76 atoms, 6 k-points, bands at 15 k-points): 3.8 to 5.1 min each on 16 vCPUs (Intel Xeon).", "Together these used 4.0 vCPU-hours."]}}